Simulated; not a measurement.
{"defect": "interstitial H", "place": "2.3 Å into the InP from interface 1, the upper cation-terminated (001) face of InP under Al₂O₃", "stack": "Al₂O₃ on In-terminated InP(001)", "series": ["interstitial H in a stack of Al₂O₃ on In-terminated InP(001), by its depth at interface 1, the upper cation-terminated (001) face of InP under Al₂O₃"], "model": "The clean cell has 262 atoms and is 11.8 × 11.8 Å in the plane. It repeats 19 Å of InP and 13 Å of amorphous Al₂O₃, with no vacuum. The cell is a periodic stack of 19 Å of InP(001), at its own r²SCAN lattice in the plane, and 13 Å of amorphous Al₂O₃, of about 3.2 g/cm³. The channel's two faces have 34 In–O and 2 In–H bonds. The film has just enough oxygen to close every shell. The learned potentials NEP89 and PET-MAD melted the film and cooled it over about 140 ps, with restraints that kept the faces' chosen bonds, the layers and a small dipole, and kept it from crystallising. It was chosen from several such quenches for a clean gap and a weak field in the channel, in r²SCAN, as Al₂O₃ on cation-terminated In₀.₅Ga₀.₅As(001), whose elements were then changed. r²SCAN made and undid 12 defects in it, to let it settle, and relaxed its atoms and its period. A real interface has many local structures, and this is only one model. The disorder of so small a cell leaves a built-in field of about 0.5 V/nm in the film, in HSE06, which shifts its levels with depth.", "method": "Plane-wave PAW DFT in our DFT code, with waves that fade out about a cutoff of 510 eV and end at 561, the one k-point (¼, ¼, ¼) and 0.01 eV of Gaussian smearing. The meta-GGA r²SCAN and the screened hybrid HSE06 each relaxed all the atoms, at a fixed lattice. The learned potential PET-MAD, which knows no charge, relaxed 70 starts near this site and proposed 22 forms. Rough neutral single points, and then the relaxed states' orbitals, suggested which charges could be stable with the Fermi level between about -1.6 and 2.9 eV on HSE06's scale below. No charge past ±4 was tried, nor past ±2 in a cell that differs from the clean one only by an O atom or an added H. r²SCAN relaxed the likeliest forms, and some that were built by rule, with the charge +1, 0 or −1. In each charge that it held, it also relaxed any new form among the lowest two that another learned potential found from those forms and 32 or more distortions. That search had two rounds, whose starts and forms are counted together, repeats included. The second had more and other distortions, and handed up to twice as many forms to r²SCAN. HSE06 relaxed the lowest of them and further starts, with the charge +1, 0 or −1. Each charge's lowest state was then solved again, in every functional, with a free spin and a search for lower electronic states. A charge counts only if it stays at the defect. Its periodic images are removed by this study's own solution of Komsa and Pasquarello's model, with a Gaussian charge and a fitted dipole between layers of calculated permittivity, lined up at the far atoms. As a check, HSE06 relaxed each state again in a cell of twice the area, without that search. A layer's band edges are calculated apart, in the same functional on a k-mesh, and lined up by the potential at its inner atoms. They are the bulk material's, and lack a thin layer's confinement, though a monolayer's are those of the lone sheet. A crystal's have r²SCAN's shift from spin–orbit coupling, which nothing else has, and a glass's lie in the tails of its bands. No energy has vibrations or temperature.", "known_errors": "Against 10 measured levels of dangling bonds at Si and SiC under SiO₂, HSE06 was 0.58 eV off on average (28% of the gap). That failed our check, as it did no better between like cases than predicting no change. On Si its +1/0 levels were on average 0.31 eV too low (28%), and its 0/−1 levels 0.13 eV too high (12%). On SiC those of a C adatom over a second-layer C, which may not be the measured centre, were 2.01 eV too high (62%). Against 46 measured levels of main-group defects in bulk crystals, placed in the middle of such stacks' channels, HSE06 gave a value for 43, and was 0.13 eV off on average (7% of the gap). That missed our marks, but beat predicting no change between like cases. Against 24 measured levels of transition metals placed likewise, HSE06 was 0.18 eV off on average (13% of the gap). That passed our check. Against 9 measured levels in insulators, which are less surely assigned, HSE06 gave a value for 7, and was 0.54 eV off on average (8% of the insulator's calculated gap), mostly too low. That missed our marks, but beat predicting no change between like cases. Against 36 measured valence offsets at insulators, HSE06 was 0.73 eV off on average (36% of their size), mostly too low. That missed our marks, but beat predicting no change between like cases. HSE06's isotropic hyperfine couplings were a median of 22% from 9 measured ones. That missed our marks, but beat predicting no change between like cases. This stack's HSE06 barrier for electrons from the valence edge of InP into amorphous Al₂O₃, as a mean over its interfaces, is 0.16 eV (4%) over the median of 2 laboratories' measurements, which span 0.6 eV. A 4×4 k-mesh moved r²SCAN's formation energies of seven defects by up to 0.03 eV (about 1%) in a stack on Si that is 12 Å wide, and a Si vacancy's by 0.18 eV (about 5%) in one of 11 Å. The search for forms had one round unless the method says two, and it can miss a lower one, above all in a glass. After one round, a harder search put some charge over 0.1 eV lower in r²SCAN in 18 of 70 random defects, by 0.55 eV on average (19% of those formation energies) and up to 1.3. After two, a third round did so in 8 of 50 others, by 0.47 eV on average (23% of those formation energies) and up to 1.0. A state with fewer than two unpaired electrons had our DFT code's light search for lower electronic states, and its standard one lowered none of 180 such states. In 139 defects, VASP's r²SCAN levels on the same structures differed by 0.02 eV on average (0.8% of the first layer's HSE06 gap).", "notes": ["In charge +1 the atoms ended in different forms in HSE06 and r²SCAN, so part of their difference is one of structure.", "In HSE06's charge −1 the H is no atom or hydride, but still a proton on an anion, and each electron beyond charge +1 lies on the stack's own atoms beside it.", "In charge +1 it lies 0.1 Å into the amorphous Al₂O₃ from interface 1, the upper cation-terminated (001) face of InP under Al₂O₃.", "In charge −1 it lies 0.8 Å into the amorphous Al₂O₃ from interface 1, the upper cation-terminated (001) face of InP under Al₂O₃.", "At a level outside the gap of InP, one of the two charges would in time give its carrier to those bands. It stays at the defect here, since this thin cell's gap is wider or its own atoms hold it."], "conventions": "Edges, levels and orbitals count from each functional's own valence edge of InP, where that layer comes nearest to the defect. A formation energy has the Fermi level there, and exchanges atoms with H₂ molecules. Atoms keep their numbers in the clean stack. The near atoms' places count from the defect's centre, with z across the layers. Each is at its periodic image nearest that, so a bond may cross the cell's edge. An IAO charge is an atom's charge in our DFT code's intrinsic atomic orbitals. A distortion includes any shift of whole layers against each other, which so small a cell can exaggerate.", "band_edges_eV": {"HSE06": {"InP": {"valence": 0.0, "conduction": 1.32}, "amorphous Al₂O₃": {"valence": -1.74, "conduction": 3.7}}, "HISS": {"InP": {"valence": 0.0, "conduction": 1.7}, "amorphous Al₂O₃": {"valence": -2.2, "conduction": 4.31}}, "TASK": {"InP": {"valence": 0.0, "conduction": 1.78}, "amorphous Al₂O₃": {"valence": -1.27, "conduction": 4.85}}, "r²SCAN": {"InP": {"valence": 0.0, "conduction": 1.0}, "amorphous Al₂O₃": {"valence": -1.17, "conduction": 3.2}}, "G₀W₀ from HSE06, in the bulk crystal, on HSE06's scale, with no like correction to the defect's levels": {"known_error": "G₀W₀'s edges aren't shown to be better than the hybrids'. It has no vertex terms or vibrations, its gap of Si is 1.41 eV, or 26% over the 1.12 measured at room temperature, and a start from r²SCAN made seven crystals' gaps 6 to 15% narrower.", "InP": {"valence": -0.57, "conduction": 0.9}}}, "lowest held charges as the Fermi level rises through the gap of InP": {"HSE06": ["+1"], "HISS": ["+1"], "TASK": ["+1", "−1"], "r²SCAN": ["+1"]}, "charge_transition_levels": [{"charges": "+1/0", "eV": {"HSE06": 3.55, "HISS": 3.87, "TASK": 3.36, "r²SCAN": 3.08}, "against InP": {"over the conduction edge": ["HSE06", "HISS", "TASK", "r²SCAN"]}, "in_HSE06": {"both_charges_can_be_the_lowest": false, "mass_weighted_distortion_angstrom_root_u": 11.0, "note": "The two charges differ in their bonds, so the distortion and any relaxation energy include that rebonding, which may have a barrier.", "from the edges of InP, eV": {"over_valence": 3.55, "under_conduction": -2.23}, "from the edges of amorphous Al₂O₃, eV": {"over_valence": 5.29, "under_conduction": 0.15}, "eV in a cell of twice the area": 3.66}}, {"charges": "+1/−1", "eV": {"HSE06": 1.64, "HISS": 1.91, "TASK": 1.57, "r²SCAN": 1.37}, "against InP": {"over the conduction edge": ["HSE06", "HISS", "r²SCAN"], "in the gap": ["TASK"]}, "in_HSE06": {"both_charges_can_be_the_lowest": true, "mass_weighted_distortion_angstrom_root_u": 11.2, "note": "The two charges differ in their bonds, so the distortion and any relaxation energy include that rebonding, which may have a barrier.", "from the edges of InP, eV": {"over_valence": 1.64, "under_conduction": -0.32}, "from the edges of amorphous Al₂O₃, eV": {"over_valence": 3.38, "under_conduction": 2.06}, "eV in a cell of twice the area": 1.74}}, {"charges": "0/−1", "eV": {"HSE06": -0.27, "HISS": -0.06, "TASK": -0.23, "r²SCAN": -0.34}, "against InP": {"under the valence edge": ["HSE06", "HISS", "TASK", "r²SCAN"]}, "in_HSE06": {"both_charges_can_be_the_lowest": false, "mass_weighted_distortion_angstrom_root_u": 10.9, "note": "The two charges differ in their bonds, so the distortion and any relaxation energy include that rebonding, which may have a barrier.", "from the edges of InP, eV": {"over_valence": -0.27, "under_conduction": 1.59}, "from the edges of amorphous Al₂O₃, eV": {"over_valence": 1.47, "under_conduction": 3.97}, "at the fixed atoms of charge 0": {"vertical_level_eV": 1.27, "relaxation_energy_eV": 1.54}, "eV in a cell of twice the area": -0.18}}], "U = E(q+1) + E(q−1) − 2E(q), in eV, by q": {"0": {"HSE06": -3.82, "HISS": -3.93, "TASK": -3.59, "r²SCAN": -3.41}}, "charge_states": [{"charge": "+1", "formation_energy_eV": {"HSE06": -1.39, "HISS": -1.62, "r²SCAN": -1.03}, "in_HSE06": {"net_spin_moment_mu_B": 0, "atoms": [{"atom": "H263", "bonds_angstrom": {"O112": 0.964}, "iao_charge": 0.39}, {"atom": "In99", "bonds_angstrom": {"O105": 2.092, "O111": 2.14, "P89": 2.479, "P96": 2.741}, "bond_angles_degrees": [82.0, 103.6, 106.1, 109.5, 114.9, 139.5], "iao_charge": 0.9, "iao_charge_in_the_clean_stack": 1.0}, {"atom": "O184", "bonds_angstrom": {"Al202": 1.72, "Al143": 1.785, "Al207": 1.852}, "bond_angles_degrees": [88.0, 130.8, 132.8], "iao_charge": -0.92, "iao_charge_in_the_clean_stack": -0.9}, {"atom": "O112", "bonds_angstrom": {"H263": 0.964, "Al180": 1.824, "In100": 2.162}, "bond_angles_degrees": [98.5, 101.5, 146.2], "iao_charge": -0.77, "iao_charge_in_the_clean_stack": -0.88}, {"atom": "Al143", "bonds_angstrom": {"O105": 1.72, "O162": 1.728, "O238": 1.782, "O184": 1.785}, "bond_angles_degrees": [86.6, 96.7, 106.0, 111.7, 119.9, 129.0], "iao_charge": 1.33, "iao_charge_in_the_clean_stack": 1.32}], "new_bonds_angstrom": {"O112–H263": 0.96, "Al143–O184": 1.79}, "broken_bonds_angstrom": {"In99–O184": 3.11, "O112–Al143": 3.08}, "largest_move_of_a_host_atom_angstrom": {"within 5 Å": 0.86, "beyond": 0.5}, "included_correction_for_periodic_images_eV": 0.07, "near_atoms_angstrom": {"In98": [0.83, 1.06, 1.36], "In82": [0.74, -1.62, -1.35], "P90": [2.4, -0.38, 0.14], "O107": [-0.8, 0.3, 2.47], "P89": [-0.58, 2.75, 0.08], "P73": [-0.75, -0.09, -2.73], "In81": [-2.27, 1.33, -1.25], "P91": [-0.89, -2.9, 0.18], "In97": [-2.08, -1.26, 1.89], "H263": [0.53, -2.47, 2.42], "P94": [-3.73, -0.11, 0.31], "O110": [2.14, 1.6, 2.85], "In85": [3.67, 1.37, -1.25], "O113": [2.1, -1.02, 3.45], "Al145": [-1.18, 1.23, 3.91], "O112": [0.79, -3.28, 2.87], "In66": [0.71, 1.39, -4.23], "P74": [2.25, 2.83, -2.78], "In99": [-1.77, 4.12, 1.77], "In100": [0.56, -4.66, 1.23], "O111": [-1.65, 2.94, 3.55], "Al180": [1.91, -2.63, 4.16], "O105": [-0.94, -5.81, 2.12], "O162": [-2.91, -4.27, 3.74], "Al143": [-1.47, -5.22, 3.64], "Al202": [-1.87, 3.78, 5.09], "P96": [-3.6, 5.61, 0.38], "O238": [-0.03, -5.17, 4.69], "O184": [-2.36, 5.35, 4.56], "Al207": [-3.31, -5.1, 5.38]}}, "change of HSE06's formation energy in a cell of twice the area, eV": -0.1, "higher_forms_without_the_electronic_search": {"r²SCAN": [{"eV_higher": 0.07, "net_spin_moment_mu_B": 0, "new_bonds_angstrom": {"O112–H263": 0.97, "Al143–O184": 1.79}, "broken_bonds_angstrom": {"In99–O184": 3.1, "O112–Al143": 3.03}}, {"eV_higher": 0.48, "net_spin_moment_mu_B": 0, "new_bonds_angstrom": {"O107–H263": 1.03}}, {"eV_higher": 1.19, "net_spin_moment_mu_B": 0, "new_bonds_angstrom": {"P90–H263": 1.42}, "broken_bonds_angstrom": {"P90–In101": 3.79}}]}}, {"charge": "0", "formation_energy_eV": {"HSE06": 2.16, "HISS": 2.25, "r²SCAN": 2.05}, "in_HSE06": {"net_spin_moment_mu_B": 1, "atoms": [{"atom": "H263", "bonds_angstrom": {"In98": 1.934}, "iao_charge": -0.09}, {"atom": "P90", "bonds_angstrom": {"In85": 2.564, "In82": 2.587, "In98": 2.593, "In101": 2.708}, "bond_angles_degrees": [96.1, 100.3, 101.7, 108.6, 117.2, 126.2], "iao_charge": -0.27, "iao_charge_in_the_clean_stack": -0.34}], "new_bonds_angstrom": {"In98–H263": 1.93}, "largest_move_of_a_host_atom_angstrom": {"within 5 Å": 0.1, "beyond": 0.03}, "hirshfeld_spins": {"P90": 0.32, "H263": 0.24, "In98": 0.08}, "hyperfine_couplings_MHz": [{"atom": "H263", "isotope": "H-1", "isotropic": 661.0, "principal_values": [658.9, 660.5, 663.5]}, {"atom": "In98", "isotope": "In-115", "isotropic": -421.9, "principal_values": [-447.0, -440.9, -377.8]}, {"atom": "P90", "isotope": "P-31", "isotropic": 111.8, "principal_values": [-30.1, -25.7, 391.3]}, {"atom": "P95", "isotope": "P-31", "isotropic": 120.8, "principal_values": [107.0, 112.0, 143.3]}], "localised_orbitals": [{"eV": 1.18, "spin": "down", "filling": 0.0, "share_on_the_near_atoms": 0.72, "largest_shares": {"P90": 0.27, "H263": 0.26, "In98": 0.04, "P95": 0.04}}], "included_correction_for_periodic_images_eV": 0.0, "near_atoms_angstrom": {"H263": [0.0, 0.0, 0.0], "In98": [0.71, 1.17, 1.37], "In82": [0.74, -1.51, -1.4], "P90": [2.44, -0.32, 0.13], "O107": [-0.79, 0.27, 2.55], "P73": [-0.78, 0.02, -2.74], "In81": [-2.21, 1.45, -1.12], "P91": [-0.87, -2.84, 0.07], "In97": [-1.96, -1.29, 1.86], "P89": [-0.71, 3.0, 0.31], "P94": [-3.68, -0.08, 0.34], "O110": [2.1, 1.55, 2.85], "In85": [3.68, 1.46, -1.24], "O113": [2.04, -1.08, 3.46], "Al145": [-1.2, 1.17, 3.98], "In66": [0.71, 1.46, -4.22], "P74": [2.19, 2.92, -2.72], "In101": [3.79, -1.43, 2.21]}}, "change of HSE06's formation energy in a cell of twice the area, eV": 0.01, "higher_forms_without_the_electronic_search": {"r²SCAN": [{"eV_higher": 0.36, "net_spin_moment_mu_B": 1}]}}, {"charge": "−1", "formation_energy_eV": {"HSE06": 1.9, "HISS": 2.2, "r²SCAN": 1.71}, "in_HSE06": {"net_spin_moment_mu_B": 0, "atoms": [{"atom": "H263", "bonds_angstrom": {"O113": 0.972}, "iao_charge": 0.38}, {"atom": "In99", "bonds_angstrom": {"O105": 2.069, "O111": 2.17, "P89": 2.546, "P96": 2.728}, "bond_angles_degrees": [84.3, 97.3, 102.8, 105.8, 111.4, 150.0], "iao_charge": 0.9, "iao_charge_in_the_clean_stack": 1.0}, {"atom": "O184", "bonds_angstrom": {"Al202": 1.716, "Al207": 1.816, "Al143": 2.101}, "bond_angles_degrees": [86.3, 127.9, 133.4], "iao_charge": -0.91, "iao_charge_in_the_clean_stack": -0.9}, {"atom": "In101", "bonds_angstrom": {"O108": 2.341, "P95": 2.843}, "bond_angles_degrees": [105.7], "iao_charge": 0.42, "iao_charge_in_the_clean_stack": 0.97}, {"atom": "O113", "bonds_angstrom": {"H263": 0.972, "Al180": 1.854, "Al210": 1.925}, "bond_angles_degrees": [106.5, 111.8, 135.0], "iao_charge": -0.78, "iao_charge_in_the_clean_stack": -0.88}, {"atom": "O235", "bonds_angstrom": {"Al180": 1.742, "Al177": 1.751}, "bond_angles_degrees": [174.5], "iao_charge": -0.93, "iao_charge_in_the_clean_stack": -0.89}], "new_bonds_angstrom": {"O113–H263": 0.97, "Al143–O184": 2.1}, "broken_bonds_angstrom": {"In99–O184": 2.82, "In101–O113": 3.09, "In101–O235": 3.04}, "largest_move_of_a_host_atom_angstrom": {"within 5 Å": 0.63, "beyond": 0.94}, "included_correction_for_periodic_images_eV": 0.02, "near_atoms_angstrom": {"In98": [0.8, 1.18, 1.28], "In82": [0.72, -1.47, -1.45], "P90": [2.33, -0.3, 0.06], "O107": [-0.72, 0.25, 2.52], "In81": [-2.22, 1.41, -1.27], "P91": [-0.87, -2.82, 0.06], "P73": [-0.79, 0.0, -2.85], "P89": [-0.68, 2.89, 0.15], "In97": [-2.0, -1.3, 1.85], "H263": [0.64, -0.9, 3.16], "P94": [-3.64, -0.07, 0.25], "O110": [2.08, 1.5, 2.9], "In85": [3.63, 1.43, -1.25], "O113": [1.44, -1.13, 3.67], "Al145": [-1.16, 1.22, 3.94], "In66": [0.73, 1.47, -4.25], "P74": [2.22, 2.93, -2.79], "In101": [4.13, -1.28, 2.16], "O111": [-1.58, 2.92, 3.58], "Al210": [2.04, 0.48, 4.52], "In99": [-1.94, 4.24, 1.9], "Al180": [1.47, -2.93, 4.1], "P95": [5.12, -2.85, 0.0], "O235": [3.05, -3.6, 3.81], "Al143": [-1.18, -4.87, 3.56], "O105": [-0.9, -5.8, 2.1], "O108": [-5.86, -0.02, 2.9], "Al202": [-1.81, 3.84, 5.07], "P96": [-3.66, 5.72, 0.39], "Al177": [4.67, -4.25, 3.68], "O184": [-2.26, 5.37, 4.46], "Al207": [-3.22, -5.14, 5.29]}}, "change of HSE06's formation energy in a cell of twice the area, eV": 0.1, "higher_forms_without_the_electronic_search": {"HSE06": [{"eV_higher": 0.1, "net_spin_moment_mu_B": 0, "new_bonds_angstrom": {"In8–O175": 2.49, "O112–H263": 0.96, "Al143–O184": 1.78, "O209–Al233": 2.21, "Al220–O228": 2.04}, "broken_bonds_angstrom": {"In99–O105": 2.6, "In99–O184": 3.19, "O112–Al143": 3.21}}], "r²SCAN": [{"eV_higher": 0.15, "net_spin_moment_mu_B": 0, "new_bonds_angstrom": {"In8–O175": 2.45, "O112–H263": 0.97, "Al143–O184": 1.78, "O165–Al213": 2.24, "Al220–O228": 2.03}, "broken_bonds_angstrom": {"In99–O105": 2.51, "In99–O184": 3.17, "O112–Al143": 3.17}}, {"eV_higher": 0.6, "net_spin_moment_mu_B": 0, "new_bonds_angstrom": {"In81–H263": 2.14, "In98–H263": 2.04}}, {"eV_higher": 1.03, "net_spin_moment_mu_B": 0, "new_bonds_angstrom": {"In97–O112": 2.27, "In97–H263": 1.8, "Al143–O184": 1.82}, "broken_bonds_angstrom": {"P94–In97": 3.82, "In99–O184": 3.13, "O112–Al143": 2.78}}, {"eV_higher": 1.51, "net_spin_moment_mu_B": 0, "new_bonds_angstrom": {"In98–H263": 1.78, "Al143–O184": 1.98}, "broken_bonds_angstrom": {"In99–O184": 3.06}}]}}], "agreement_of_the_functionals": {"formation_energies_of_one_sign": "3 of 3"}, "run_times": ["r²SCAN relaxation in our DFT code (262 atoms): 101 s on 16 vCPUs (AMD EPYC).", "search of the defect's forms with the learned potential PET-MAD, 2 runs (263 atoms): 437 to 562 s each on 16 vCPUs (AMD EPYC).", "r²SCAN single point with a search for lower states in our DFT code (262 atoms): 168 s on 16 vCPUs (AMD EPYC).", "r²SCAN rough single points on the proposed forms in our DFT code, 3 runs (263 atoms): 135 to 199 s each on 16 vCPUs (AMD EPYC 9755, Intel Xeon 6975P-C).", "r²SCAN relaxation in our DFT code, 34 runs (262 to 263 atoms): 12 to 32 s each on one H100.", "relaxations with a learned potential, and not DFT, 6 runs (263 atoms): 9 to 19 s each on one shared H100.", "r²SCAN single point with a search for lower states in our DFT code, 3 runs (263 atoms): 14 to 18 s each on one H100.", "HSE06 relaxation in our DFT code (262 atoms): 233 s on 32 vCPUs (AMD EPYC).", "HSE06 single point with a search for lower states in our DFT code (262 atoms): 54 s on one H200.", "HSE06 relaxation in our DFT code, 8 runs (263 to 525 atoms): 20 to 107 s each on one H100.", "HSE06 single point with a search for lower states in our DFT code, 4 runs (263 atoms): 48 to 56 s each on one H100.", "HISS single point with a search for lower states in our DFT code, 3 runs (263 atoms): 61 to 80 s each on one H100.", "HISS single point with a search for lower states in our DFT code (262 atoms): 61 s on one H200.", "TASK single point with a search for lower states in our DFT code, 3 runs (263 atoms): 19 to 24 s each on one H100.", "TASK single point with a search for lower states in our DFT code (262 atoms): 163 s on 16 vCPUs (AMD EPYC).", "HSE06 relaxation in our DFT code (524 atoms): 54 s on one H200."]}